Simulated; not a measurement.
{"formula": "Mn3Fe5", "space_group": "Pmm2", "property": "magnetic moments under pressure", "method": {"name": "r²SCAN, from cells of slightly less and more volume with the shape and atoms relaxed, at 0 K", "program": "dft", "known_error": "In our tests of r²SCAN on three strongly magnetic metals, the net moment's fall with pressure was within 12% of the measured one in two of them, but three times too small in YFe₂, and in 29 crystals whose d ln m/d ln V was 1 or more, another meta-GGA found no magnetic order in half, and typically differed by a factor of two in the rest."}, "notes": ["r²SCAN can give V, Cr or Mn moments that are too large, or that the real metal lacks, and may then make it far too soft. In one test, on ten metals in which a third or more of the atoms were of those elements and had at least 1 μB, three bulk moduli were 24 to 43% below the measured ones, and the rest within 18%.", "The remaining notes are on the crystal's structure and ground state.", "r²SCAN puts the magnetic metals Cr, Fe and Co too low in energy beside many of their compounds, so one that has been made can seem unstable, most of all where that element is among its competing phases.", "r²SCAN can give a metal moments that are too large, or that the real one lacks, and can choose the wrong order.", "r²SCAN's large moments on Mn made several metals' volumes over 5% too large in our tests."], "caution": "The crystal's structure or ground state is in some doubt; see the notes after the results.", "values": {"log_moment_slope_with_log_volume": 0.88, "hydrostatic_bulk_modulus_GPa": 111}, "structure": {"cell": {"a": 2.932, "b": 4.103, "c": 8.209}, "sites": [["Mn", "1a", 0, 0, 0], ["Mn", "1b", 0, 0.5, 0.2586], ["Mn", "1c", 0.5, 0, 0.2472], ["Fe", "1a", 0, 0, 0.5087], ["Fe", "1b", 0, 0.5, 0.7579], ["Fe", "1c", 0.5, 0, 0.7459], ["Fe", "1d", 0.5, 0.5, 0.5105], ["Fe", "1d", 0.5, 0.5, 0.9948]], "relaxed_in": "r²SCAN", "starting_structure": "a calculated one from the Alexandria database"}, "ground_state": {"method": "r²SCAN", "program": "dft", "energy_above_hull_meV_per_atom": 64, "magnetic_order": "antiferromagnetic"}, "notes_on_the_results": {"notes": ["With 2% less and more volume (steps of 0.02 in ln V), and the shape and atoms relaxed, in the same magnetic order, the pressure changes by +2.31 and −2.15 GPa, which is a bulk modulus of 111 GPa. Each 1% of volume changes a by 0.51%, b by 0.32% and c by 0.17%.", "The integral of the spin density's size, which is 3.10 μB per atom, changes by −1.86% when squeezed and by +1.67% when stretched, so d ln m/d ln V is 0.88.", "The remaining notes are on the crystal's structure and ground state.", "The crystal's relaxation moved far from the starting structure."]}, "run_times": {"this_property": ["r²SCAN relaxation in a fixed cell, 8 runs (16 atoms, 432 k-points, spin-polarised): from 52 s (3 steps) to 73 s (4 steps) on 16 vCPUs (AMD EPYC), summing to 8.7 min."]}}